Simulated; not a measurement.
{"formula": "Hf2FeP", "space_group": "P2_1/m", "property": "electric field gradients and quadrupole couplings", "method": {"name": "r²SCAN", "program": "dft", "known_error": "In our tests on 74 crystals, none a known magnet or with a U, 83 quadrupole couplings lay typically 10% from the measured ones, but small ones can be far off, and in four salts with nearly degenerate d orbitals Fe's Mössbauer splittings were mostly 1.6 to 3 times too large."}, "notes": ["The gradients are for atoms at rest. Vzz is the tensor's principal value of largest size. A coupling is the size of eQVzz/h, for the isotope's tabulated quadrupole moment Q (Stone, IAEA, INDC(NDS)-0833, 2021). A site's number counts its element's sites in the structure's order.", "Spin–orbit coupling is left out, which can move the gradients at and beside Hf. In our tests it moved some heavy elements' by next to nothing, and Bi's in Bi₂Se₃ by over half.", "The gradients are those of the magnetic state, whose order, uneven filling of the orbitals or slight distortion can give a site a gradient or an asymmetry that the structure's symmetry forbids. Where it makes a site's atoms differ, the largest is given. An NQR line leaves out the hyperfine field of that order, which would split it.", "The remaining notes are on the crystal's structure and ground state.", "r²SCAN puts the magnetic metals Cr, Fe and Co too low in energy beside many of their compounds, so one that has been made can seem unstable, most of all where that element is among its competing phases.", "r²SCAN can give a metal moments that are too large, or that the real one lacks, and can choose the wrong order."], "caution": "Some of these results are doubtful; see the notes after them.", "values": {"sites": {"Hf1": {"Vzz_1e21_V_per_m2": 10.5, "asymmetry": 0.5, "Vzz_axis": "towards a neighbouring P", "isotope": "177Hf", "quadrupole_coupling_size_MHz": 858, "highest_NQR_line_MHz": 179}, "Hf2": {"Vzz_1e21_V_per_m2": -9.73, "asymmetry": 0.73, "Vzz_axis": "at 86° to its shortest bond (to Fe)", "isotope": "177Hf", "quadrupole_coupling_size_MHz": 793, "highest_NQR_line_MHz": 160}, "Fe": {"Vzz_1e21_V_per_m2": 5.99, "asymmetry": 0.7}, "P": {"Vzz_1e21_V_per_m2": -1.09, "asymmetry": 0.75}}}, "structure": {"cell": {"a": 5.243, "b": 3.512, "c": 7.559, "beta": 108.7}, "sites": [["Hf", "2e", 0.2107, 0.25, 0.425], ["Hf", "2e", 0.7214, 0.25, 0.9316], ["Fe", "2e", 0.1291, 0.25, 0.7838], ["P", "2e", 0.6323, 0.25, 0.2874]], "relaxed_in": "r²SCAN", "starting_structure": "a calculated one from the Alexandria database"}, "ground_state": {"method": "r²SCAN", "program": "dft", "energy_above_hull_meV_per_atom": 112, "magnetic_order": "antiferromagnetic"}, "notes_on_the_results": {"notes": ["At Fe and P, a coarser mesh of k-points may change the gradient by up to a quarter, or by 0.04 × 10²¹ V/m² where it is small."]}, "run_times": {"this_property": ["r²SCAN single point with electric field gradients, 2 runs (8 atoms, spin-polarised): 3.0 min (1,386 k-points) and 6.5 min (2,992 k-points) on 16 vCPUs (AMD EPYC)."]}}